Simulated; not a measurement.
{"formula": "CsNpS2", "space_group": "P6_3/mmc", "property": "band gap", "method": {"name": "HSE06, without phonons or spin–orbit coupling", "program": "dft", "known_error": "We have no test on such magnets, and in our tests on four magnetic dioxides of actinides HSE06 missed the measured gap by 0.3 eV on average."}, "notes": ["The least direct gap is taken within one spin.", "HSE06 with spin–orbit coupling isn't set up here for magnets.", "Spin–orbit coupling, which is left out, splits a partly filled f shell, and may change this gap markedly.", "The remaining notes are on the crystal's structure and ground state.", "A partly filled 5f shell has several states in r²SCAN, and a calculation can end in one that is up to 0.1 eV per atom above the lowest, with another gap and another ranking of the magnetic orders.", "The ground state's moments on neptunium are the spins alone, without the orbital moments that spin–orbit coupling brings. The real moments on neptunium, and their order, may be quite different, or they may vanish.", "r²SCAN puts the filled 5f levels of neptunium too high and the empty ones too low, so the real gap may be much wider than r²SCAN's.", "r²SCAN+rVV10 can choose the wrong magnetic order, or give one to a crystal that really has none."], "caution": "The crystal's structure or ground state is in some doubt; see the notes after the results.", "structure": {"cell": {"a": 4.178, "c": 16.068}, "sites": [["Cs", "2c", "1/3", "2/3", 0.25], ["Np", "2a", 0, 0, 0], ["S", "4f", "1/3", "2/3", 0.5935]], "relaxed_in": "r²SCAN+rVV10", "starting_structure": "a calculated one from the Alexandria database"}, "values": {"band_gap_eV": 1.25, "gap_type": "indirect", "valence_top_at": "Γ", "conduction_bottom_at": "M", "least_direct_gap_eV": 1.3, "least_direct_gap_at": "M", "band_gap_with_spin_orbit_eV": null}, "ground_state": {"method": "r²SCAN+rVV10", "program": "dft", "energy_above_hull_meV_per_atom": 0, "band_gap_eV": 0.41, "band_gap_with_spin_orbit_eV": 0.0, "magnetic_order": "ferromagnetic", "kind_of_order_is_decided_in_this_method": false}, "notes_on_the_results": {"notes": ["Both edges belong to the majority spin.", "The remaining notes are on the crystal's structure and ground state.", "The magnetic order is undecided, since the lowest states are too close to rank with confidence.", "A distortion to a lower symmetry shifts atoms by up to 0.01 Å, which is averaged out in the structure that is given."]}, "run_times": {"this_property": ["HSE06 single point with band energies, 2 runs (8 atoms, 30 k-points, bands at 5 k-points, spin-polarised): 3.3 to 6.3 min each on 16 vCPUs (AMD EPYC).", "PBEsol+U single point, 3 runs (8 atoms, 12 k-points, spin-polarised): 6 to 42 s each on 4 vCPUs (AMD EPYC), summing to 61 s.", "PBEsol+U search for the lowest filling of the orbitals (8 atoms, 12 k-points, spin-polarised, light settings): 99 s on 4 vCPUs (AMD EPYC).", "Together these used 2.7 vCPU-hours."]}}